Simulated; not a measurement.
{"formula": "C10H12Br4Cl2CuN2O", "space_group": "P-1", "property": "relaxed structure and formation energy", "method": {"name": "r²SCAN+rVV10", "program": "dft", "known_error": "On molecular and organic crystals with hydrogen in our tests, none with a Hubbard U, it put 14 formation energies 0.1 eV per atom below their measured enthalpies, and made volumes 5% too small, on average. Its competing phases and elements may have used any of our builds. Put on one zero, their energies agreed within 0.13 meV per atom in nine of ten, but about one magnetic run in fifty ended in another state."}, "notes": ["The hull is built from a list of measured and predicted phases of these elements, in the same method. Most of those were relaxed by a learned potential and then loosely by DFT, which in a few left the potential's cell as it was.", "In our tests the cohesive energies of 22 transition metals missed by 0.4 eV per atom on average, and a compound carries its elements' errors in proportion.", "The formation energy leaves out zero-point energy, which matters with so much hydrogen, and in our tests those of compounds rich in N–H bonds lay 0.06 to 0.19 eV per atom below their measured enthalpies.", "The cohesive energy is relative to free atoms, and not to free molecules.", "An organic compound can lie far above the hull and still keep, since its bonds change only over high barriers.", "The groups are judged by their atoms' distances, and leave out bonds to metals.", "A label such as N1 counts that element's sites, in the structure's order.", "Our list of phases has no other structure of this formula, so none was compared.", "r²SCAN binds monovalent Cu in halides too weakly against divalent Cu and the metal, by 0.3 to 0.5 eV for each Cu atom in our tests against measurement. So it makes the real CuCl, CuBr and CuI unstable, and halides with less Cu too stable.", "Without a U, the gap in r²SCAN+rVV10 of a compound with moments on an open d shell can be several times too narrow.", "r²SCAN+rVV10 can choose the wrong magnetic order, or give one to a crystal that really has none."], "caution": "Some of these results are doubtful; see the notes after them.", "values": {"formation_energy_eV_per_atom": -0.255, "energy_above_hull_meV_per_atom": 200, "cohesive_energy_eV_per_atom": 4.33, "band_gap_eV": 0.97, "gap_is_direct": false, "least_direct_gap_eV": 0.98, "density_g_per_cm3": 2.43, "volume_Å3_per_atom": 13.44, "magnetic_order": "ferromagnetic", "kind_of_order_is_decided_in_this_method": false, "net_moment_μB_per_formula_unit": 1.0, "covalent_groups_of_non_metals_per_formula_unit": {"C5H5ClN": 2, "H2O": 1}, "dimensions_of_bonding": 0, "is_polar": false, "nearest_neighbours_Å": {"H–O": 0.97, "N–H": 1.03, "H–C": 1.08, "C–C": 1.38, "C–Cl": 1.71, "Cu–Br": 2.36, "H–Br": 2.4}, "neighbours": {"N1 and N2": "1 H at 1.03 to 1.05 Å and 2 C at 1.34 Å (C–N–C 123°)", "H1": "1 N at 1.03 Å, facing 1 Br at 2.53 Å (N–H···Br 135°)", "H2, H3, H6, H7, H8, H9, H10 and H12": "1 C at 1.08 to 1.09 Å", "H4": "1 O at 0.97 Å, facing 1 Br at 2.40 Å (O–H···Br 161°)", "H5": "1 N at 1.05 Å, facing 1 O at 1.67 Å (N–H···O 168°)", "H11": "1 O at 0.97 Å, facing 1 Br at 2.61 Å (O–H···Br 149°)", "Cu": "4 Br at 2.36 to 2.45 Å [CuBr₄, with angles of 96 to 140°]", "C1, C3, C4 and C5": "1 H at 1.08 Å, 1 N at 1.34 Å and 1 C at 1.38 Å (N–C–C 118 to 120°)", "C2, C7, C8 and C9": "1 H at 1.08 to 1.09 Å and 2 C at 1.38 to 1.39 Å (C–C–C 119 to 120°)", "C6 and C10": "2 C at 1.38 to 1.39 Å (120° apart) and 1 Cl at 1.71 to 1.72 Å", "O": "2 H at 0.97 Å (104° apart)", "Br1": "1 H at 2.40 Å (bonded to another atom) and 1 Cu at 2.45 Å", "Br2, Br3 and Br4": "1 Cu at 2.36 to 2.39 Å", "Cl1 and Cl2": "1 C at 1.71 to 1.72 Å"}, "lowest_mixture_of_other_formulas": [{"formula": "NH4Br", "space_group": "P-43m", "share_of_atoms": 0.375, "formation_energy_eV_per_atom": -0.6, "structure_is_from": "the Materials Project"}, {"formula": "C", "share_of_atoms": 0.312}, {"formula": "(H3O)Cl", "space_group": "R3m", "share_of_atoms": 0.156, "formation_energy_eV_per_atom": -0.969, "structure_is_from": "the Materials Project"}, {"formula": "CuBr2", "space_group": "C2/m", "share_of_atoms": 0.094, "formation_energy_eV_per_atom": -0.422, "structure_is_from": "the Materials Project"}, {"formula": "HCl", "space_group": "Cmc2_1", "share_of_atoms": 0.062, "formation_energy_eV_per_atom": -0.632, "structure_is_from": "the Materials Project"}], "energy_above_that_mixture_meV_per_atom": 200}, "structure": {"cell": {"a": 6.705, "b": 9.431, "c": 13.861, "alpha": 100.55, "beta": 89.81, "gamma": 93.37}, "sites": [["N", "2i", 0.0476, 0.112, 0.3806], ["N", "2i", 0.1922, 0.7326, 0.0564], ["H", "2i", 0.0341, 0.9846, 0.6414], ["H", "2i", 0.0088, 0.462, 0.3813], ["H", "2i", 0.1781, 0.7793, 0.6686], ["H", "2i", 0.1433, 0.5654, 0.2252], ["H", "2i", 0.1783, 0.6398, 0.0887], ["H", "2i", 0.2057, 0.8575, 0.1956], ["H", "2i", 0.1831, 0.6106, 0.9167], ["H", "2i", 0.2419, 0.8316, 0.8392], ["H", "2i", 0.2775, 0.074, 0.9477], ["H", "2i", 0.2772, 0.0059, 0.4305], ["H", "2i", 0.316, 0.49, 0.168], ["H", "2i", 0.3434, 0.4699, 0.4614], ["Cu", "2i", 0.2751, 0.2987, 0.7495], ["C", "2i", 0.0319, 0.7668, 0.6346], ["C", "2i", 0.0731, 0.3641, 0.3937], ["C", "2i", 0.2123, 0.8598, 0.1179], ["C", "2i", 0.1998, 0.7192, 0.9588], ["C", "2i", 0.2269, 0.1099, 0.4223], ["C", "2i", 0.2415, 0.9846, 0.0795], ["C", "2i", 0.2314, 0.8415, 0.918], ["C", "2i", 0.2526, 0.9762, 0.9783], ["C", "2i", 0.2593, 0.3681, 0.4378], ["C", "2i", 0.3358, 0.2394, 0.452], ["O", "2i", 0.1791, 0.515, 0.1603], ["Br", "2i", 0.0254, 0.7466, 0.3543], ["Br", "2i", 0.3202, 0.3472, 0.9212], ["Br", "2i", 0.3742, 0.0562, 0.7197], ["Br", "2i", 0.3831, 0.5311, 0.7175], ["Cl", "2i", 0.2663, 0.1494, 0.157], ["Cl", "2i", 0.4378, 0.7603, 0.4911]], "relaxed_in": "r²SCAN+rVV10", "before_relaxation": {"source": "a measured one from the Crystallography Open Database", "space_group": "P-1", "cell": {"a": 6.98, "b": 9.534, "c": 14.017, "alpha": 99.49, "beta": 90.77, "gamma": 93.85}, "sites": [["N", "2i", 0.0592, 0.1154, 0.3829], ["N", "2i", 0.2193, 0.7257, 0.0583], ["H", "2i", 0.0058, 0.9646, 0.6351], ["H", "2i", 0.0317, 0.4423, 0.3807], ["H", "2i", 0.1429, 0.7741, 0.6571], ["H", "2i", 0.1601, 0.538, 0.2166], ["H", "2i", 0.2062, 0.6489, 0.0829], ["H", "2i", 0.2231, 0.854, 0.1832], ["H", "2i", 0.2284, 0.6262, 0.9243], ["H", "2i", 0.2529, 0.8264, 0.8554], ["H", "2i", 0.2694, 0.0472, 0.9534], ["H", "2i", 0.2813, 0.0273, 0.4318], ["H", "2i", 0.3258, 0.5008, 0.1805], ["H", "2i", 0.3295, 0.4517, 0.4555], ["Cu", "2i", 0.255, 0.293, 0.747], ["C", "2i", 0.019, 0.769, 0.631], ["C", "2i", 0.0828, 0.3593, 0.3932], ["C", "2i", 0.227, 0.85, 0.1165], ["C", "2i", 0.2312, 0.7155, 0.963], ["C", "2i", 0.2324, 0.1126, 0.4227], ["C", "2i", 0.2408, 0.9726, 0.078], ["C", "2i", 0.2471, 0.8334, 0.9223], ["C", "2i", 0.2548, 0.9645, 0.9804], ["C", "2i", 0.2603, 0.3647, 0.4359], ["C", "2i", 0.3354, 0.2401, 0.4496], ["O", "2i", 0.2099, 0.5062, 0.1628], ["Br", "2i", 0.0327, 0.7505, 0.356], ["Br", "2i", 0.2923, 0.3338, 0.917], ["Br", "2i", 0.3575, 0.0569, 0.7164], ["Br", "2i", 0.3612, 0.5228, 0.7154], ["Cl", "2i", 0.252, 0.1365, 0.1539], ["Cl", "2i", 0.4413, 0.7586, 0.4952]]}}, "measured": ["Measured at 295 K: a = 6.980 Å, b = 9.534 Å, c = 14.017 Å, α = 99.49°, β = 90.77° and γ = 93.85° (Awwadi et al., Crystal Growth & Design, 2007; COD 4503890). The relaxed volume is 6.3% smaller. In the measured cell, the relaxed fractional coordinates put every atom but H within 0.24 Å of its measured place, and every H within 0.35 Å. A measured place of H is often rough, above all where it was found with X-rays, which hardly see H and put it too near the atom that it is bonded to."], "notes_on_the_results": {"notes": ["DFT reaches this structure both by itself and after a learned potential has taken the relaxation's first steps. No distortion of lower symmetry was looked for, except any that an order of spins or orbitals brings, so the crystal may be unstable against one.", "The lowest orders that were compared lie within 1 meV per magnetic atom of each other, so in this method the crystal would order only below about 10 K, if at all, unless other pairs of spins couple more strongly.", "Its volume ends 6% smaller than in the measured structure from which it began. The calculation leaves out thermal and zero-point expansion.", "The strongest bonds, judged by their lengths, form separate C₅H₅NCl, CuBr₄ and H₂O groups, and the shortest contact between those is H–O at 1.67 Å. Between atoms other than H it is N–O at 2.71 Å.", "The formation energy is relative to N₂ molecules, H₂ molecules, fcc Cu, graphite, O₂ molecules, solid Br₂ and Cl₂ molecules.", "The magnetic order is undecided, since the lowest states are too close to rank with confidence.", "The band gap is indirect, from the zone-boundary point k = (0, 0, 0.5) to the zone-boundary point k = (0.5, 0, 0). Both edges of the gap belong to the minority spin. The least direct gap within one spin lies at the zone-boundary point k = (0, 0, 0.5). Here k is in the reciprocal axes of the conventional cell."]}, "run_times": {"relaxation_and_ground_state": ["The learned potential PET-MAD, first guess at the structure, which DFT may not use (64 atoms): 36 s on 4 vCPUs (AMD EPYC).", "r²SCAN+rVV10 single point, 26 runs: from 8 s (64 atoms, 18 k-points, light settings) to 1.8 min (128 atoms, 12 k-points, spin-polarised, light settings) on 16 vCPUs, summing to 16 min.", "r²SCAN+rVV10 relaxation, 8 runs (spin-polarised): from 25 s (64 atoms, 24 k-points, 2 steps) to 3.0 min (64 atoms, 12 k-points, 12 steps) on 16 vCPUs, summing to 10 min.", "r²SCAN+rVV10 single point with band energies, 2 runs (64 atoms, 48 k-points, spin-polarised): 2.6 min (bands at 108 k-points) and 3.6 min (bands at 52 k-points) on 16 vCPUs (Intel Xeon).", "Together these used 8.7 vCPU-hours."]}}